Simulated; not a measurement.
{"formula": "Y3Mg2Ag3", "space_group": "Immm", "property": "electric field gradients and quadrupole couplings", "method": {"name": "r²SCAN", "program": "dft", "known_error": "In our tests on 74 crystals, 83 quadrupole couplings of various elements lay typically 10% from the measured ones, and within 25% four times in five, though small ones can be far off."}, "notes": ["The gradients are for atoms at rest. Vzz is the tensor's principal value of largest size. A coupling is the size of eQVzz/h, for the isotope's tabulated quadrupole moment Q (Stone, IAEA, INDC(NDS)-0833, 2021). A site's number counts its element's sites in the structure's order."], "caution": "Some of these results are doubtful; see the notes after them.", "structure": {"cell": {"a": 3.564, "b": 5.166, "c": 20.571}, "sites": [["Y", "2a", 0, 0, 0], ["Y", "4j", 0.5, 0, 0.3773], ["Mg", "4i", 0, 0, 0.2347], ["Ag", "2c", 0.5, 0.5, 0], ["Ag", "4j", 0.5, 0, 0.1266]], "relaxed_in": "r²SCAN", "starting_structure": "a calculated one from the Alexandria database"}, "values": {"sites": {"Y1": {"Vzz_1e21_V_per_m2": 0.86, "asymmetry": 0.8}, "Y2": {"Vzz_1e21_V_per_m2": 2.64, "asymmetry": 0.66}, "Mg": {"Vzz_1e21_V_per_m2": -0.84, "asymmetry": 0.23, "Vzz_axis": "along c", "isotope": "25Mg", "quadrupole_coupling_size_MHz": 4.03, "highest_NQR_line_MHz": 1.2}, "Ag1": {"Vzz_1e21_V_per_m2": 2.01, "asymmetry": 0.79}, "Ag2": {"Vzz_1e21_V_per_m2": 0.86, "asymmetry": 0.55}}}, "ground_state": {"method": "r²SCAN", "program": "dft", "energy_above_hull_meV_per_atom": 70, "magnetic_order": "none"}, "notes_on_the_results": {"notes": ["At Y1, Y2, Ag1 and Ag2, a coarser mesh of k-points may change the gradient by up to a quarter, or by 0.04 × 10²¹ V/m² where it is small."]}, "run_times": {"this_property": ["r²SCAN single point with electric field gradients, 2 runs (8 atoms): 10 s (1,200 k-points) and 17 s (2,160 k-points) on 16 vCPUs (AMD EPYC)."]}}